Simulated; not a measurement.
{"formula": "NaZn3F7", "space_group": "C2/c", "property": "refractive index and optical absorption", "method": {"name": "r²SCAN by independent particles, moved to HSE06's gap, without excitons, local fields, phonons or spin–orbit coupling", "program": "dft", "known_error": "In our tests on 54 crystals with direct gaps over 1.2 eV, it missed the refractive index measured below the gap by 3% on average, while Abbe numbers were about a quarter too high, and absorption near the edge was often only half the measured."}, "notes": ["The onsets rest on HSE06's gap, which is too narrow in such halides, and leave out excitons, which lower a real edge and so take back part of that error. In our tests on five, that gap lay from 1.5 eV under the measured edge of absorption to 0.3 above it.", "The remaining notes are on the crystal's structure and ground state.", "The gap of a halide in r²SCAN is typically 25 to 35% too narrow, by our tests."], "structure": {"cell": {"a": 12.355, "b": 7.171, "c": 7.135, "beta": 123.06}, "sites": [["Na", "4a", 0, 0, 0], ["Zn", "4b", 0, 0.5, 0], ["Zn", "4c", 0.25, 0.25, 0], ["Zn", "4d", 0.25, 0.25, 0.5], ["F", "4e", 0, 0.3929, 0.25], ["F", "8f", 0.1101, 0.2857, 0.044], ["F", "8f", 0.1642, 0.0194, 0.4054], ["F", "8f", 0.1548, 0.3076, 0.6663]], "relaxed_in": "r²SCAN", "starting_structure": "a calculated one from the Open Quantum Materials Database"}, "values": {"refractive_index_at_long_wavelengths": 1.47, "electronic_permittivity": 2.16, "refractive_index_at_589_nm": 1.48, "refractive_index_at_589_nm_by_polarisation": {"at 59° from c": 1.47, "along b": 1.48, "at 26° from a": 1.49}, "birefringence_at_long_wavelengths": 0.015, "birefringence_at_589_nm": 0.016, "abbe_number": 80, "onset_of_direct_absorption_at_1_per_μm_eV": 6.93, "onset_above_band_gap_eV": 1.62, "onset_of_direct_absorption_at_10_per_μm_eV": 7.79, "direct_absorption_at_589_nm_per_μm": 0, "efficiency_of_an_ideal_solar_cell_0.5_μm_thick_by_direct_absorption_percent": 0.0}, "ground_state": {"method": "r²SCAN", "program": "dft", "energy_above_hull_meV_per_atom": 63, "magnetic_order": "none"}, "notes_on_the_results": {"notes": ["Every transition is moved up by 1.78 eV, which makes the least direct gap 5.31 eV, as in HSE06. That is also its band gap.", "The transition across r²SCAN's least direct gap, at Γ, is forbidden or nearly so: its Kane energy 2|p|²/m is under 0.01 eV. The first transition at that point whose mean Kane energy is 1 eV or more lies 2.11 eV higher.", "Direct absorption that is under 1 per μm, but can still matter in a thick piece, begins at the least direct gap of 5.31 eV.", "Some polarisation reaches 1 per μm at 6.84 eV, and at 6.99 eV all of them do, a spread of 0.15 eV. The first polarisation lies at 28° from c and the last along b, 90° apart."]}, "run_times": {"this_property": ["HSE06 single point with band energies (22 atoms, 3×3×3 k-mesh, bands at 2 k-points): 12 s on 16 vCPUs (AMD EPYC).", "r²SCAN single point with independent-particle optics (22 atoms, 4×4×4 k-mesh, 154 bands, k·p interpolation between the k-points): 42 s on 4 vCPUs (AMD EPYC).", "r²SCAN single point with independent-particle optics (22 atoms, 4×4×4 k-mesh, 1 k-point for the optics, 36 empty bands): 18 s on 4 vCPUs (AMD EPYC).", "Together these used 7.2 vCPU-minutes."]}}